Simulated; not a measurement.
{"formula": "CsVP2S7", "space_group": "C2", "property": "orbital make-up of the electronic states", "method": {"name": "r²SCAN, with Löwdin's projections of the states", "program": "our DFT code", "known_error": "In our tests on 61 crystals, our DFT code and VASP agreed within 0.05 eV on a centre and 1 point on a share nine times in ten, but another choice of orbitals often changes a share by 10 to 60% of itself, and typically moves a centre by 0.1 eV, or by 0.3 for an early metal's d and 0.7 for a metal's p."}, "notes": ["Our DFT code projects the states on free atoms' orbitals, made orthogonal by Löwdin's method, and our own script averages over energy, so counts and shares are approximate.", "A shell's centre is the mean energy of the middle 80% of its filled states, over all its element's atoms, and its marks are the means around their 10% and 90% points. Its count includes its share of the bonds, so a formally empty shell has one too.", "Energies are from the valence-band top, and states are counted down to −17 eV. A shell may have gaps between its marks, so its centre is a mean and needn't be a level. Weight in a distant band can pull a mark far out, and the centre too.", "The shares of the highest filled and the lowest empty state are means over any states that are degenerate with them. Those within 0.3 eV can differ, since a flatter band nearby can outweigh that state.", "The rest of the states lies in shells that aren't named, such as most elements' outer s, or in no orbital, as between the atoms. Most metals' empty p shells aren't projected on, so their neighbours' counts and shares take in part of that weight.", "The empty d shell of Cs isn't projected on, so the other atoms' shares take in part of that weight.", "These states are calculated without spin–orbit coupling, which would split Cs 5p.", "The remaining notes are on the crystal's structure and ground state.", "r²SCAN can choose the wrong magnetic order, or give one to a crystal that really has none."], "caution": "The crystal's structure or ground state is in some doubt; see the notes after the results.", "values": {"filled_shells": {"Cs 5p": {"electrons_per_atom": 6.0, "centre_eV": -8.04, "lower_mark_eV": -8.2, "upper_mark_eV": -7.8}, "V 3d": {"electrons_per_atom": 3.6, "centre_eV": -1.7, "lower_mark_eV": -5.1, "upper_mark_eV": -0.1}, "P 3p": {"electrons_per_atom": 2.8, "centre_eV": null, "lower_mark_eV": null, "upper_mark_eV": -4.5}, "S 3p": {"electrons_per_atom": 4.6, "centre_eV": -3.01, "lower_mark_eV": -6.6, "upper_mark_eV": -1.2}}, "shares_within_0.3_eV_of_the_valence_band_top_percent": {"V 3d": 63, "S 3p": 33, "P 3p": 1, "the rest": 3}, "shares_within_0.3_eV_of_the_conduction_band_bottom_percent": {"V 3d": 77, "S 3p": 19, "P 3p": 1, "the rest": 3}, "shares_of_the_highest_filled_state_percent": {"V 3d": 58, "S 3p": 39, "P 3p": 1, "the rest": 3}, "shares_of_the_lowest_empty_state_percent": {"V 3d": 79, "S 3p": 16, "P 3p": 1, "the rest": 3}}, "structure": {"cell": {"a": 8.649, "b": 9.667, "c": 6.937, "beta": 97.58}, "sites": [["Cs", "2a", 0, 0, 0], ["V", "2b", 0, 0.6051, 0.5], ["P", "4c", 0.1977, 0.2492, 0.5785], ["S", "2b", 0, 0.1166, 0.5], ["S", "4c", 0.132, 0.4215, 0.7095], ["S", "4c", 0.1614, 0.6317, 0.2326], ["S", "4c", 0.1895, 0.7666, 0.6596]], "relaxed_in": "r²SCAN", "starting_structure": "a measured one from the Crystallography Open Database"}, "ground_state": {"method": "r²SCAN", "program": "our DFT code", "energy_above_hull_meV_per_atom": 0, "magnetic_order": "antiferromagnetic"}, "notes_on_the_results": {"notes": ["Part of P 3p lies far down, among the s bands, which pull its lower mark down to −13.7 eV, and can pull its centre too, which comes out at −8.26 eV, so neither is given as a value.", "The highest energy at which Cs 5p holds most of the states is −7.84 eV, with no empty range between that and the next filled states.", "The remaining notes are on the crystal's structure and ground state.", "Its volume ends 5% larger than in the measured structure from which it began, which is beyond the usual error.", "Without a U, the gap in r²SCAN of a compound with moments on an open d shell can be several times too narrow."]}, "run_times": {"this_property": ["Our DFT code, r²SCAN single point with density of states (22 atoms, 60 k-points, 336-point k-mesh for the density of states, spin-polarised): 3.3 min on 16 vCPUs (Intel Xeon)."]}}